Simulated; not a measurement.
{"formula": "Rb2CdGaSb2", "space_group": "Ibam", "property": "relaxed structure and formation energy", "method": {"name": "r²SCAN+rVV10", "program": "dft"}, "notes": ["A learned potential took the relaxation's first steps, and DFT finished it. No distortion of lower symmetry was looked for, except any that an order of spins or orbitals brings, so the crystal may be unstable against one.", "The values with spin–orbit coupling rest on a further run, with no atom moved. All the others leave it out.", "The hull is built from a list of measured and predicted phases of these elements, in the same method. Most of those were relaxed by a learned potential and then loosely by DFT, which in a few left the potential's cell as it was.", "The states at the Fermi level are averaged over about 0.1 eV.", "Our list of phases has no other structure of this formula, so none was compared."], "values": {"formation_energy_eV_per_atom": -0.454, "energy_above_hull_meV_per_atom": 26, "cohesive_energy_eV_per_atom": 2.39, "band_gap_eV": 0.0, "states_at_fermi_level_per_eV_per_atom": 0.11, "unenhanced_sommerfeld_coefficient_mJ_per_K2_per_mol_of_atoms": 0.25, "density_g_per_cm3": 4.93, "volume_Å3_per_atom": 33.49, "magnetic_order": "none", "formation_energy_with_spin_orbit_eV_per_atom": -0.454, "band_gap_with_spin_orbit_eV": 0.0, "states_at_fermi_level_with_spin_orbit_per_eV_per_atom": 0.11, "dimensions_of_bonding": 3, "is_polar": false, "nearest_neighbours_Å": {"Ga–Sb": 2.87, "Cd–Sb": 2.96, "Rb–Cd": 3.67}, "neighbours": {"Rb": "2 Cd at 3.67 Å, 6 Sb at 3.68 to 4.20 Å, 2 Ga at 3.68 Å and 4 Rb (2 at 4.41 and 2 at 4.42 Å)", "Cd": "4 Sb at 2.96 Å, 2 Cd at 3.53 Å, 2 Ga at 3.54 Å and 4 Rb at 3.67 Å", "Ga": "4 Sb at 2.87 Å, 2 Ga at 3.53 Å, 2 Cd at 3.54 Å and 4 Rb at 3.68 Å", "Sb": "2 Ga at 2.87 Å, 2 Cd at 2.96 Å and 5 Rb at 3.68 to 3.85 Å [1 more Rb at 4.20 Å]"}, "lowest_mixture_of_other_formulas": [{"formula": "RbCdSb", "space_group": "P4/nmm", "share_of_atoms": 0.5, "formation_energy_eV_per_atom": -0.508, "structure_is_by_analogy": true}, {"formula": "Rb2GaSb2", "space_group": "Pnma", "share_of_atoms": 0.389, "formation_energy_eV_per_atom": -0.536, "structure_is_from": "the Materials Project"}, {"formula": "RbGa7", "space_group": "R-3m", "share_of_atoms": 0.089, "formation_energy_eV_per_atom": -0.149, "structure_is_from": "the Materials Project"}, {"formula": "GaSb", "space_group": "F-43m", "share_of_atoms": 0.022, "formation_energy_eV_per_atom": -0.206, "structure_is_from": "the Materials Project"}], "energy_above_that_mixture_meV_per_atom": 26}, "structure": {"cell": {"a": 7.08, "b": 16.102, "c": 7.05}, "sites": [["Rb", "8j", 0.2484, 0.1677, 0], ["Cd", "4a", 0, 0, 0.25], ["Ga", "4b", 0.5, 0, 0.25], ["Sb", "8j", 0.2392, 0.4067, 0]], "relaxed_in": "r²SCAN+rVV10", "before_relaxation": {"source": "a calculated one from the Alexandria database", "space_group": "Ibam", "cell": {"a": 7.166, "b": 16.52, "c": 7.147}, "sites": [["Rb", "8j", 0.2476, 0.1676, 0], ["Cd", "4a", 0, 0, 0.25], ["Ga", "4b", 0.5, 0, 0.25], ["Sb", "8j", 0.2391, 0.4066, 0]]}}, "notes_on_the_results": {"notes": ["The formation energy is relative to bcc Rb, hcp Cd, α-Ga and rhombohedral Sb.", "No moments survive from a start with parallel spins.", "Its electrons could fill whole bands, but these overlap the next by at least 0.97 eV."], "on_the_method": {"known_error": "On compounds with a large volume per atom in our tests, it missed measured formation enthalpies by 0.06 eV per atom and volumes by 1.7% on average. Its competing phases and elements may have used any of our builds. Put on one zero, their energies agreed within 0.13 meV per atom in nine of ten, but about one magnetic run in fifty ended in another state."}}, "run_times": {"relaxation_and_ground_state": ["The learned potential PET-MAD, first guess at the structure, which DFT may not use (12 atoms): 13 s on 4 vCPUs (AMD EPYC).", "r²SCAN+rVV10 single point, 2 runs (12 atoms): 17 s (75 k-points, light settings) and 37 s (32 k-points, spin-polarised) on 4 vCPUs (Intel Xeon).", "r²SCAN+rVV10 single point, 2 runs (12 atoms): 7 s (75 k-points, spin-polarised, light settings) and 10 s (243 k-points) on 16 vCPUs (Intel Xeon).", "r²SCAN+rVV10 relaxation (12 atoms, 120 k-points, 4 steps): 11 s on 16 vCPUs (Intel Xeon).", "r²SCAN+rVV10 single point with band energies (12 atoms, 120 k-points, bands at 98 k-points): 23 s on 16 vCPUs (Intel Xeon).", "r²SCAN+rVV10 single point with density of states (12 atoms, 48 k-points, 384-point k-mesh for the density of states): 15 s on 16 vCPUs (Intel Xeon).", "r²SCAN+rVV10+SOC single point with density of states (12 atoms, 48 k-points, 384-point k-mesh for the density of states): 45 s on 16 vCPUs (Intel Xeon).", "Together these used 34 vCPU-minutes."]}}